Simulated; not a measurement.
{"formula": "Pd2AlSn", "space_group": "P4/mmm", "property": "plasma frequency and Fermi velocity", "method": {"name": "r²SCAN", "program": "The DFT code and BoltzTraP2 26.3.1", "known_error": "In our tests on 28 metals, its plasma frequencies missed the measured ones by 13% in the median and were mostly too high, most of all in the magnets Fe and FeSn, at 1.7 and 2.6 times the measured."}, "notes": ["BoltzTraP2 interpolated the bands from 288 irreducible k-points. The sums over the Fermi surface are at 300 K, without spin–orbit coupling. The plasma frequency is Drude's, unscreened. All electrons are taken to have one mean free path λ, which isn't calculated. Correlations that make electrons heavier are left out."], "structure": {"cell": {"a": 3.113, "c": 6.751}, "sites": [["Pd", "2g", 0, 0, 0.212], ["Al", "1c", 0.5, 0.5, 0], ["Sn", "1d", 0.5, 0.5, 0.5]], "relaxed_in": "r²SCAN", "starting_structure": "a calculated one from the Alexandria database"}, "values": {"plasma_frequency_eV": 6.28, "rms_fermi_velocity_1e5_m_per_s": 10.0, "resistivity_times_mean_free_path_1e-16_ohm_m2": 12.9, "lowest_plasma_frequency_eV": 4.86, "highest_plasma_frequency_eV": 6.89, "resistivity_times_mean_free_path_along_best_axis_1e-16_ohm_m2": 10.8, "resistivity_times_mean_free_path_along_worst_axis_1e-16_ohm_m2": 20.4}, "ground_state": {"method": "r²SCAN", "program": "dft", "energy_above_hull_meV_per_atom": 112, "magnetic_order": "none"}, "notes_on_the_results": {"notes": ["The plasma frequency is 6.89 eV in the ab plane and 4.86 along c, with a root mean square of 6.28. On their own k-mesh, these sums have 0.25 states per eV and atom at the Fermi level.", "The resistivity times λ is 10.8 × 10⁻¹⁶ Ω m² in the ab plane and 20.4 along c, with a harmonic mean of 12.9."]}, "run_times": {"this_property": ["r²SCAN single point with band energies, 3 runs (4 atoms, 648 k-points): from 10 s (bands at 126 k-points) to 14 s (bands at 320 k-points) on 4 vCPUs (Intel Xeon), summing to 34 s.", "BoltzTraP2, band interpolation and Boltzmann transport, 2 runs (4 atoms, 3 bands): 5 s (126 irreducible k-points) and 7 s (288 irreducible k-points) on 4 vCPUs (AMD EPYC).", "Together these used 3.1 vCPU-minutes."]}}